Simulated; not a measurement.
{"formula": "Zn3P2", "space_group": "P4_2/nmc", "property": "sound speeds, the Debye temperature, and rough estimates of the thermal conductivity", "method": {"name": "Christoffel's equation for sound, starting from the crystal as relaxed in OFR2", "program": "VASP 6.6.1", "in_general": "The elastic constants, from strained cells in the ground state's own method, give the speeds and the Debye temperature. Cahill's model gives the conductivity of a glass, and Slack's formula a rough one for the crystal, with no scattering calculated and the anharmonicity guessed from Poisson's ratio. In our test on 51 measured crystals, with r²SCAN's elastic constants, Slack's was typically off by a factor of 2.6, either way. The ground state's own program gives the stresses. Our own scripts fit the elastic constants to them, and apply the published formulas."}, "values": {"longitudinal_sound_speed_of_a_polycrystal_in_km/s": null, "shear_sound_speed_of_a_polycrystal_in_km/s": null, "Debye_mean_of_the_sound_speeds_in_km/s": null, "highest_sound_speed_in_any_direction_in_km/s": null, "lowest_sound_speed_in_any_direction_in_km/s": null, "acoustic_impedance_of_a_polycrystal_in_MRayl": null, "Debye_temperature_from_the_elastic_constants_in_K": null, "least_lattice_thermal_conductivity_at_300_K_by_Cahill's_model_in_W/(m_K)": null, "lattice_thermal_conductivity_at_300_K_by_Slack's_formula_in_W/(m_K)": null}, "structure": {"origin_choice": 2, "cell": {"a": 7.997, "c": 11.253}, "sites": [["Zn", "8g", 0.25, 0.0322, 0.1352], ["Zn", "8g", 0.25, 0.5032, 0.3977], ["Zn", "8g", 0.25, 0.5323, 0.8565], ["P", "4c", 0.75, 0.25, 0.0042], ["P", "4d", 0.25, 0.25, 0.4962], ["P", "8f", 0.0039, 0.9961, 0.25]], "relaxed_in": "OFR2", "starting_structure": "a measured one from the Crystallography Open Database"}, "notes_on_the_results": {"notes": ["Sound, from the elastic constants by VASP's OFR2: not settled, since a strained cell's calculation failed."]}, "run_times": {"this_calculation": ["The learned potential PET-OMat, finite-difference Hessian to precondition DFT's relaxation, 2 runs (40 atoms): 14 to 15 s each on 4 vCPUs (AMD EPYC).", "VASP, OFR2 relaxation in a fixed cell for the elastic constants (40 atoms, 320 k-points, 7 steps): 4.2 h on 32 vCPUs (AMD EPYC).", "VASP, OFR2 relaxation in a fixed cell for the elastic constants, unfinished (40 atoms, 320 k-points): 10 h on 32 vCPUs (AMD EPYC).", "Together these used 456 vCPU-hours."]}}